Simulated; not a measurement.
{"formula": "CdZnTe2", "space_group": "I-42d", "property": "point defect", "of": {"defect": "Mn on Zn's site"}, "method": {"name": "r²SCAN+rVV10 supercell at one k-point, searched from several starting structures in PBEsol, corrected for its size, and set against HSE06's band edges", "program": "VASP 6.6.1, with our DFT code for the band edges and the permittivity, and pydefect 0.10.1 for the correction", "known_error": "Twenty-nine levels of Ti to Cu, nearly all in tetrahedral semiconductors, were 0.2 eV from measured ones on average, but both in gaps of over 3.5 eV were 0.8 too high; formation energies were 0.5 eV off for Schottky and Frenkel pairs, nearly all in halides, and a like calculation of neutral oxygen vacancies was 0.8 eV off."}, "notes": ["Charges from +3 to −3 were calculated, in a supercell of 48 atoms whose images lie 11.8 Å apart. There, at one mean-value k-point, away from Γ, VASP relaxed 31 defect structures with PBEsol, and then, with r²SCAN+rVV10, the best at each charge that the defect held. A relaxation stops, often at its first step in the second functional, once it is predicted to gain under 4 meV more in the first or 8 meV in the second, and that gain is counted. One that runs out of steps may have up to 50 meV left. The size correction (after Kumagai and Oba) uses a static permittivity of 10.4 to 10.6 by axis.", "Where Mn has a partly filled d or f shell, its levels are less sure, since r²SCAN misplaces such a shell.", "The remaining notes are on the crystal's structure and ground state.", "Only estimates put some other structures of this formula higher, so one may still be lower. They rest partly on a stored DFT result in VASP's r²SCAN+rVV10, shifted by a fit to the scale of our DFT code's r²SCAN+rVV10, and partly on a structure that a learned potential relaxed, and DFT didn't.", "The gap in r²SCAN+rVV10 is typically 20 to 30% too narrow, by our tests.", "With spin–orbit coupling a gap in r²SCAN+rVV10 is usually too narrow, so it needn't be nearer the real one than the gap without."], "caution": "Some of these results are doubtful; see the notes after them.", "structure": {"cell": {"a": 6.321, "c": 12.476}, "sites": [["Cd", "4a", 0, 0, 0], ["Zn", "4b", 0, 0, 0.5], ["Te", "8d", 0.2745, 0.25, 0.125]], "relaxed_in": "r²SCAN+rVV10", "starting_structure": "a calculated one from the Materials Project"}, "values": {"host_band_gap_eV": 1.88, "stable_charges": [0], "transition_levels": [], "formation_energy_with_fermi_level_at_valence_band_top_eV": {"+1": 0.22, "0": 0.08, "-1": 2.71}, "formation_energy_with_fermi_level_in_mid_gap_eV": 0.08, "growth_for_these_energies": {"favours_the_defect": "most", "chemical_potentials_from_elements_at_0_K_eV": {"Mn": -1.06, "Zn": -0.99}, "in_equilibrium_with": ["solid CdTe from the Materials Project", "solid MnTe from our own calculations"]}, "unpaired_electrons": {"0": 5}}, "ground_state": {"method": "r²SCAN+rVV10", "program": "our DFT code", "energy_above_hull_meV_per_atom": 4, "magnetic_order": "none"}, "notes_on_the_results": {"notes": ["Aligned by the mean electrostatic potential, HSE06's valence-band top lies 0.24 eV below r²SCAN+rVV10's, and its conduction-band bottom 0.20 eV above r²SCAN+rVV10's, whose gap is 1.44 eV with the supercell's settings. These values leave out spin–orbit coupling, which narrows the ground state's gap by 0.26 eV. Unless it is said below, a deep level stays put while those edges move, so its depth changes by that edge's shift.", "The defect is neutral at every Fermi level, with no level in the gap. No positive state was found to be stable in the gap (though the crossing (+1/0) lies only 0.13 eV inside the valence band).", "At a charge of 0, with five unpaired electrons and 97% of the atoms' spin on one Mn, it has 4 Te at 2.71 Å, where Zn had 4 Te at 2.64 Å.", "These energies put the crystal 4 meV per atom above its competing phases of other formulas, which is within the functional's error, so it is taken as level with them, which narrows the chemical potentials' range or fixes them.", "With the Fermi level at the valence-band top, the formation energy is 10.75 eV at a charge of −3. By these runs that charge is never stable, and in a larger cell the defect may not keep it.", "Elemental Mn is taken as antiferromagnetic, body-centred cubic δ-Mn. That came out below α-Mn, the real form at room temperature, in the collinear magnetic orders that we calculated.", "At a charge of +1, where it isn't stable, the last carriers may be the band's own, which only so small a cell holds near the defect. Only the nearest neighbours are listed, so longer bonds may be left out."]}, "run_times": {"this_property": ["Our DFT code, r²SCAN single point, 2 runs (8 atoms): 7 s (36 k-points) and 10 s (147 k-points) on 4 vCPUs (AMD EPYC).", "Our DFT code, r²SCAN single point with band energies, 3 runs (8 atoms): from 8 s (36 k-points, bands at 3 k-points) to 14 s (36 k-points, bands at 39 k-points) on 4 vCPUs, summing to 34 s.", "Our DFT code, HSE06 single point (8 atoms, 75 k-points): 38 s on 16 vCPUs (AMD EPYC).", "Our DFT code, r²SCAN DFPT Γ-point phonons, permittivity and Born charges with their ground state (8 atoms, 5×5×5 k-mesh, 7×7×7 k-mesh for the density and further k-points of its own for the field's response): 1.8 min on 16 vCPUs (AMD EPYC).", "pydefect, finite-size charge corrections, 33 runs: 1 to 2 s each on 4 vCPUs, summing to 58 s.", "Its runs, timed or not, include those on the perfect crystal, and any on an element, but not those behind its hull of competing phases."]}}